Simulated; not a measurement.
{"formula": "Cs3Hg2Cl7", "space_group": "I4/mmm", "property": "refractive index and optical absorption", "method": {"name": "r²SCAN+rVV10 by independent particles, moved to HSE06's gap, without excitons, local fields, phonons or spin–orbit coupling", "program": "dft", "known_error": "In our tests on 54 crystals with direct gaps over 1.2 eV, it missed the refractive index measured below the gap by 3% on average, while Abbe numbers were about a quarter too high, and absorption near the edge was often only half the measured."}, "notes": ["If p, d or f levels of Hg form a band edge, spin–orbit coupling mixes them, which can brighten a weak or forbidden transition, though not one that parity forbids.", "The onsets share the error of HSE06's gap. In our tests on 150 semiconductors to which it gave 1 to 4 eV, HSE06 missed the measured gap by 0.3 eV on average, and was up to about 1 eV too narrow in ionic ones."], "caution": "Some of these results are doubtful; see the notes after them.", "values": {"refractive_index_at_long_wavelengths": 1.87, "electronic_permittivity": 3.49, "refractive_index_at_589_nm": 1.95, "refractive_index_at_589_nm_by_polarisation": {"across c": 1.95, "along c": 1.94}, "birefringence_at_long_wavelengths": 0.003, "birefringence_at_589_nm": 0.011, "abbe_number": null, "onset_of_direct_absorption_at_1_per_μm_eV": 2.89, "onset_above_band_gap_eV": 1.35, "onset_of_direct_absorption_at_10_per_μm_eV": 4.43, "direct_absorption_at_589_nm_per_μm": 0, "efficiency_of_an_ideal_solar_cell_0.5_μm_thick_by_direct_absorption_percent": 2.7}, "structure": {"cell": {"a": 5.31, "c": 27.14}, "sites": [["Cs", "2a", 0, 0, 0], ["Cs", "4e", 0, 0, 0.1795], ["Hg", "4e", 0, 0, 0.4016], ["Cl", "2b", 0, 0, 0.5], ["Cl", "4e", 0, 0, 0.3059], ["Cl", "8g", 0, 0.5, 0.0935]], "relaxed_in": "r²SCAN+rVV10", "starting_structure": "a calculated one, made by putting other elements into a structure from the Materials Project or the Crystallography Open Database and relaxing it with the learned potential PET-OMat"}, "ground_state": {"method": "r²SCAN+rVV10", "program": "dft", "energy_above_hull_meV_per_atom": 0, "magnetic_order": "none"}, "notes_on_the_results": {"notes": ["Every transition is moved up by 0.77 eV, which makes the least direct gap 2.88 eV, as in HSE06. The band gap in HSE06 is 1.55 eV, and without phonons nothing is absorbed between the two.", "The transition across r²SCAN+rVV10's least direct gap, at Γ, is weak: its Kane energy 2|p|²/m is 0.99 eV, as a mean over polarisations (1.5 across c and 0.00 along c). That is summed over the 2 transitions within about 0.03 eV of the lowest. The first transition at that point whose mean Kane energy is 1 eV or more lies 0.10 eV higher.", "The polarisations' onsets lie close together: their spread, from where one reaches 1 per μm to where all do, is 0.07 eV.", "Up to 10 eV, the mean ε₂, smoothed by 0.1 eV, has peaks of 1.0 at 3.4 eV and 3.1 at 4.7 eV.", "The mean index rises by 0.0857 from 656 to 486 nm, for an Abbe number of 11.1, which doesn't count, since with phonons the crystal would absorb some of that light across its indirect gap.", "Sunlight (AM1.5G) offers 27.4 mA/cm² above the band gap of 1.55 eV, of which a film 500 nm thick on a mirror, with no reflection at its front, absorbs 2.5 by direct transitions. With only the radiative loss of a perfect absorber with that gap, a film's efficiency would be 2.7%. With so indirect a gap a real film also absorbs with a phonon's help, as silicon does, and could be far more efficient.", "Spin–orbit coupling, which is left out, narrows the least direct gap by 0.07 eV, and may move the onsets by as much.", "The remaining notes are on the crystal's structure and ground state.", "At its size, the gap in r²SCAN+rVV10 is typically 20 to 40% too narrow, by our tests, and can be under half the real one."]}, "run_times": {"this_property": ["HSE06 single point with band energies (12 atoms, 49 k-points, bands at 4 k-points): 29 s on 16 vCPUs (Intel Xeon).", "r²SCAN+rVV10 single point with independent-particle optics (12 atoms, 100 k-points, 50-point k-mesh for the optics, 125 bands, k·p interpolation between the k-points): 80 s on 4 vCPUs (Intel Xeon).", "r²SCAN+rVV10 single point with independent-particle optics (12 atoms, 100 k-points, 1 k-point for the optics, 24 empty bands): 49 s on 4 vCPUs (Intel Xeon).", "Together these used 16 vCPU-minutes."]}}